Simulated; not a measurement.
{"formula": "NaCu2AsSe4", "space_group": "I-42m", "property": "spin–orbit splittings at the band edges", "method": {"name": "r²SCAN with spin–orbit coupling", "program": "dft", "known_error": "In our tests on 11 semiconductors with no atom heavier than tellurium, r²SCAN's split-off energies were typically 5% under the measured ones (in Carrier and Wei, arXiv:cond-mat/0403409), while its gaps are usually too narrow, and its spin splittings have had only one test against measurement (Sakano et al., arXiv:1205.3005)."}, "notes": ["The bands, and so the gap, were made self-consistent with spin–orbit coupling, with no atom moved.", "Coordinates of k are in the reciprocal axes of the conventional cell.", "The remaining notes are on the crystal's structure and ground state.", "r²SCAN puts Cu's and Ag's filled d levels too high, so such a compound's gap is typically 0.6 to 1.1 eV too narrow, and can close."], "caution": "Some of these results are doubtful; see the notes after them.", "values": {"r²SCAN_gap_without_the_coupling_eV": 0.45, "r²SCAN_gap_with_the_coupling_eV": 0.45, "valence_top_at": "near k = (0.48, 0.47, 0.01)", "conduction_bottom_at": "Γ", "valence_spin_splitting_meV": 9, "valence_spin_splitting_coefficient_α_eV_Å": 0.29, "conduction_spin_splitting_meV": 0, "conduction_spin_splitting_coefficient_α_eV_Å": "under 0.05"}, "structure": {"cell": {"a": 6.095, "c": 10.146}, "sites": [["Na", "2a", 0, 0, 0], ["Cu", "4d", 0, 0.5, 0.25], ["As", "2b", 0, 0, 0.5], ["Se", "8i", 0.2193, 0.2193, 0.3573]], "relaxed_in": "r²SCAN", "starting_structure": "a calculated one from the Alexandria database"}, "ground_state": {"method": "r²SCAN", "program": "dft", "energy_above_hull_meV_per_atom": 47, "magnetic_order": "none"}, "notes_on_the_results": {"notes": ["r²SCAN's gap with the coupling, 0.45 eV, is well under HSE06's with spin–orbit coupling, 1.22, which can make the spin splittings many times too large.", "Without the coupling, neither edge is a threefold level that lies clear of the other bands, so no split-off energy is given.", "Spins at the valence edge: the band's two branches lie 9.1 meV apart. The edge lies 0.039 Å⁻¹ from the zone-boundary point k = (0.5, 0.5, 0), where time reversal makes them meet, and 2.8 meV higher than the band there. Near that point they part by 2αk, with a linear coefficient α of 0.29 eV Å along [1 −1 0], 0.11 along [1 1 0], and next to nothing at right angles to both. The edge's offset is partly in a direction with less splitting, and parts the levels only as 0.016 Å⁻¹ would at the largest α. The spins mix Rashba's pattern with Dresselhaus's. Their component along any one axis makes up at most 87% of their squared length, with each direction of k weighted by its splitting squared. The points that are equivalent to it, or nearly, have other axes, and over them all the share is 50%. Rashba's pattern makes up 17% of the spins' squared length, with the same weights.", "Spins at the conduction edge: the band's two branches lie within 1 meV of each other. Near Γ they have no splitting that is linear in k, or one with a coefficient under 0.05 eV Å. The fit gives about 0.035, which is too small to be resolved here."]}, "run_times": {"this_property": ["r²SCAN+SOC single point with band energies (8 atoms, 75 k-points, with a search for the band edges over many further k-points): 17 s on 16 vCPUs (AMD EPYC)."]}}